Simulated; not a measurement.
{"formula": "GdRh2In", "space_group": "P4/mmm", "property": "Bader charges", "method": {"name": "r²SCAN, with Bader's analysis of the density", "program": "our DFT code", "known_error": "In our tests on over 100 crystals, our DFT code's and VASP's mean charges of an element differed by 0.01 e in the median, and by about 0.3 e at most, in perchlorates, where our DFT code's match a calculation with all the electrons."}, "notes": ["A Bader charge is not an oxidation state: in a salt it's usually smaller, and in an alloy it also counts how the atoms share the space.", "Our own script averages the atoms' charges, and gives any maximum of the density on a bond between two like atoms of a non-metal or metalloid to those atoms.", "Electrons between the atoms, as in an electride, count as an atom's unless the density has a maximum there.", "The remaining notes are on the crystal's structure and ground state.", "r²SCAN can choose the wrong magnetic order in a metal."], "caution": "The crystal's structure or ground state is in some doubt; see the notes after the results.", "structure": {"cell": {"a": 4.517, "c": 3.553}, "sites": [["Gd", "1a", 0, 0, 0], ["Rh", "2e", 0, 0.5, 0.5], ["In", "1c", 0.5, 0.5, 0]], "relaxed_in": "r²SCAN", "starting_structure": "a calculated one from the Open Quantum Materials Database"}, "values": {"mean_charges_e": {"Gd": 1.45, "Rh": -0.89, "In": 0.33}, "mean_basin_volumes_Å3": {"Gd": 15.1, "Rh": 20.0, "In": 17.4}}, "ground_state": {"method": "r²SCAN", "program": "our DFT code", "energy_above_hull_meV_per_atom": 0, "magnetic_order": "ferromagnetic", "kind_of_order_is_decided_in_this_method": false}, "notes_on_the_results": {"notes": ["The remaining notes are on the crystal's structure and ground state.", "The magnetic order is undecided, since the lowest states are too close to rank with confidence."]}, "run_times": {"this_property": ["Our DFT code, r²SCAN single point with Bader charges (4 atoms, 3,072 k-points, spin-polarised): 3.4 min on 4 vCPUs (Intel Xeon)."]}}